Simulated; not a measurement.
{"formula": "LiReO2F4", "space_group": "P-42_1m", "property": "second-order optical susceptibility", "method": {"name": "r²SCAN perturbation theory to third order, for the electrons at low frequency with the ions held, on the structure from r²SCAN+rVV10", "program": "The DFT code for the response for the crystal's structure, with our own scripts for the figures over directions", "known_error": "In our tests on 17 crystals with gaps over 1.5 eV in r²SCAN, a main entry was typically 15% from the one measured with infrared light and at worst 3 times it, in NaNO₂, and small entries were far rougher."}, "notes": ["The response has local fields but no excitons, and keeps r²SCAN's own gap, which is about 3.8 eV on its k-mesh, though a mesh can miss the band edges.", "d is half of χ⁽²⁾, in Voigt's notation with x, y and z along a, b and c. Symmetry, and Kleinman's at low frequency, gives the entries that aren't listed, and all change sign in the inverted crystal.", "A powder's d is Kurtz and Perry's root mean square over orientations, which ignores phase matching. The largest d is a size, without its sign.", "Miller's ratio is the powder's d over the cube of the mean linear susceptibility.", "The values leave out spin–orbit coupling.", "The remaining notes are on the crystal's structure and ground state.", "The gap of a halide in r²SCAN+rVV10 is typically 25 to 35% too narrow, by our tests.", "With spin–orbit coupling a gap in r²SCAN+rVV10 is usually too narrow, so it needn't be nearer the real one than the gap without."], "structure": {"cell": {"a": 4.644, "c": 8.763}, "sites": [["Li", "2c", 0, 0.5, 0.0801], ["Re", "2c", 0, 0.5, 0.7219], ["O", "4e", 0.2, 0.7, 0.6023], ["F", "4e", 0.1885, 0.6885, 0.9047], ["F", "4e", 0.2195, 0.7195, 0.2402]], "relaxed_in": "r²SCAN+rVV10", "starting_structure": "a measured one from the Crystallography Open Database"}, "values": {"powder_d_pm_per_V": 0.02, "largest_d_with_pump_and_harmonic_polarised_alike_pm_per_V": 0.03, "light_polarised_for_that_d": "at θ = 55° from z and φ = 45° from x", "d_pm_per_V": {"d14": -0.02}, "refractive_indices_for_light_polarised": {"across c": 1.622, "along c": 1.623}, "miller_ratio_pm_per_V": 0.004}, "ground_state": {"method": "r²SCAN+rVV10", "program": "dft", "energy_above_hull_meV_per_atom": 0, "magnetic_order": "none"}, "notes_on_the_results": {"notes": ["The structure was relaxed with older ones."]}, "run_times": {"this_property": ["r²SCAN DFPT Raman tensors and χ⁽²⁾ with their ground state (16 atoms, 32 k-points, further k-points of its own for the field's response): 92 s on 16 vCPUs (Intel Xeon)."]}}